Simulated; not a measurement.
{"formula": "C17H15ClO2", "space_group": "P2_1", "property": "Bader charges", "method": {"name": "r²SCAN+rVV10, with Bader's analysis of the density", "program": "our DFT code", "known_error": "In our tests on over 100 crystals, our DFT code's and VASP's mean charges of an element differed by 0.01 e in the median, and by about 0.3 e at most, in perchlorates, where our DFT code's match a calculation with all the electrons."}, "notes": ["Sites are numbered by element in the order of the structure's list, and are given only where an element's atoms differ by 0.05 e or more.", "A Bader charge is not an oxidation state: in a salt it's usually smaller, and in an alloy it also counts how the atoms share the space.", "Our own script averages the atoms' charges, and gives any maximum of the density on a bond between two like atoms of a non-metal or metalloid to those atoms.", "The remaining notes are on the crystal's structure and ground state.", "In a crystal of molecules, the gap in r²SCAN+rVV10 was typically 35 to 45% narrower than by G₀W₀ in our tests."], "values": {"mean_charges_e": {"C": 0.1, "H": 0.06, "O": -1.18, "Cl": -0.25}, "charges_of_unlike_sites_e": {"C1": -0.01, "C2": 0.55, "C3": -0.04, "C4": 0.02, "C5": 0.03, "C6": -0.04, "C7": 0.43, "C8": -0.03, "C9": 0.01, "C10": -0.05, "C11": -0.01, "C12": 0.02, "C13": -0.02, "C14": -0.04, "C15": -0.05, "C16": -0.02, "C17": 1.0, "H1": 0.1, "H2": 0.04, "H3": 0.08, "H4": 0.08, "H5": 0.02, "H6": 0.05, "H7": 0.03, "H8": 0.06, "H9": 0.05, "H10": 0.08, "H11": 0.08, "H12": 0.09, "H13": 0.03, "H14": 0.02, "H15": 0.05}, "mean_basin_volumes_Å3": {"C": 10.1, "H": 6.3, "O": 15.1, "Cl": 30.5}}, "structure": {"cell": {"a": 3.848, "b": 9.964, "c": 17.113, "beta": 91.04}, "sites": [["C", "2a", -0.0102, -0.0086, 0.1077], ["C", "2a", 0.0958, 0.5885, 0.8366], ["C", "2a", 0.1009, 0.5124, 0.9699], ["C", "2a", 0.0895, 0.3432, 0.345], ["C", "2a", 0.1845, 0.393, 0.418], ["C", "2a", 0.1691, 0.4172, 0.2792], ["C", "2a", 0.1923, 0.9677, 0.2673], ["C", "2a", 0.2875, 0.7019, 0.8596], ["C", "2a", 0.2873, 0.6265, -0.0055], ["C", "2a", 0.3056, 0.5811, 0.1387], ["C", "2a", 0.3193, 1, 0.3489], ["C", "2a", 0.3558, 0.5153, 0.4264], ["C", "2a", 0.3401, 0.5404, 0.2854], ["C", "2a", 0.3811, 0.7198, 0.9369], ["C", "2a", 0.3956, 0.6506, 0.0744], ["C", "2a", 0.4317, 0.588, 0.3599], ["C", "2a", 0.438, 0.6215, 0.216], ["H", "2a", 0.0435, 0.7481, 0.6606], ["H", "2a", 0.0242, 0.4378, 0.0124], ["H", "2a", 0.0243, 0.8792, 0.2654], ["H", "2a", 0.1285, 0.9013, 0.1248], ["H", "2a", 0.1037, 0.0177, 0.3881], ["H", "2a", 0.0977, 0.3759, 0.2228], ["H", "2a", 0.1244, 0.4981, 0.134], ["H", "2a", 0.3659, 0.7727, 0.8151], ["H", "2a", 0.4098, 0.9503, 0.2286], ["H", "2a", 0.4295, 0.5522, 0.4839], ["H", "2a", 0.4299, 0.2354, 0.9161], ["H", "2a", 0.4315, 0.1827, 0.6355], ["H", "2a", 0.4699, 0.9155, 0.3718], ["H", "2a", 0.4862, 0.0886, 0.3488], ["H", "2a", 0.4675, 0.3072, 0.0459], ["O", "2a", -0.0048, 0.0823, 0.2394], ["O", "2a", 0.371, 0.22, 0.7753], ["Cl", "2a", 0.0818, 0.2988, 0.4997]], "relaxed_in": "r²SCAN+rVV10", "starting_structure": "a measured one from the Crystallography Open Database"}, "ground_state": {"method": "r²SCAN+rVV10", "program": "our DFT code", "energy_above_hull_meV_per_atom": 201, "magnetic_order": "none"}, "run_times": {"this_property": ["Our DFT code, r²SCAN+rVV10 single point with Bader charges (70 atoms, 64 k-points): 47 s on 16 vCPUs (AMD EPYC)."]}}